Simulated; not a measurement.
{"material": "amorphous SiO₂/largely crystalline HfO₂ with an oxide layer of 75% Sr and 25% Nd", "family": "dipole layers between amorphous silica and largely crystalline hafnia", "design": {"dopant": "Nd", "codopant": "Sr", "share": 75}, "added_cations_1e14_per_cm2": {"Nd": 1.81, "Sr": 5.44}, "method": "Learned potentials made this structure. NEP89 quenched the two films, and PET-MAD relaxed them, and then, with every mass set to 25 u, melted the middle of the stack at 5000 K, held it at 3200 K for 4.5 ps, cooled it to 1400 K in 9 ps and then to 100 K, and relaxed it. r²SCAN in our DFT code at 500 eV (PAW, Γ point, dipole correction) then relaxed it for up to 12 steps, towards 0.12 eV/Å. Atoms tagged 0 stayed where the potentials put them, and those tagged 2 moved as one body. The undoped stacks' and crystalline oxides' values were calculated beforehand in our DFT code, with the same PAW files. A threshold shift is the vacuum step of a blank, which is the same stack with a layer of HfO₂, less this stack's. The learned potential is poor for open 4f shells, so it melted La in place of Nd, and only the DFT relaxation tells the two apart. There Nd is trivalent, with its 4f electrons held in the core, so their levels are left out of the gap.", "check_against_measurements": "This method missed its check: for six elements, differences between mean shifts were 0.32 V off, where 0.25 was allowed and predicting no change gives 0.44. That supports a large change's direction, and not its size. The other quantities are unchecked. No measured shift was compared for Nd. Measured with Sr alone, in other stacks: the most negative of five caps of unknown dose (Kirsch et al., Applied Physics Letters, 2008), whose shifts were 0.25 to 0.6 V in size (Sivasubramani et al., VLSI Symposium 2007).", "limits": "There is no silicon channel, gate metal or fixed charge, and the layer was put at the interface by hand. The potentials have no explicit long-range electrostatics. PET-MAD's energies favour large dipoles more than r²SCAN's do, so it probably exaggerates differences between layers. The slab's free faces can set its gap. The melt's height is fixed by an assumed volume for each oxide, which the added thickness mostly repeats.", "note": "This is one small glass. Its step scatters from glass to glass by 0.6 to 1.2 V, depending on the layer, so only the mean of many is a prediction. A state's shares are as our DFT code divides it among the atoms, and another division would give other shares.", "caution": "Some of these results are doubtful; see the notes after them.", "zero_of_the_shifts": "The blank only adds HfO₂ to HfO₂, which should shift nothing, yet its vacuum step lies 0.26 ± 0.05 V from that of the stack with no layer, for an unknown cause. So the zero of these shifts is unsure by about that much, and those from the blank were mostly more negative than the measured ones.", "threshold_shift_of_all_cells_V": {"mean": -0.955, "standard_error": 0.083, "cells": 128, "mean_from_the_stack_with_no_layer": -0.69}, "r2SCAN": {"vacuum_step_hafnia_less_silica_eV": -0.725, "slab_gap_eV": 4.27, "highest_filled_state_shares": {"O": 0.95, "Si": 0.0, "Hf": 0.04, "Sr": 0.01, "Nd": 0.0}, "lowest_empty_state_shares": {"O": 0.63, "Si": 0.08, "Hf": 0.06, "Sr": 0.15, "Nd": 0.09}, "threshold_shift_V": -0.883, "largest_force_left_eV_per_angstrom": 0.116, "dopants": {"Nd": {"effective_coordination_number": 5.15, "oxygen_bond_angstrom": 2.398, "share_of_its_oxygens_on_Si": 0.4, "share_of_its_oxygens_on_Hf": 0.6}, "Sr": {"effective_coordination_number": 5.31, "oxygen_bond_angstrom": 2.552, "share_of_its_oxygens_on_Si": 0.61, "share_of_its_oxygens_on_Hf": 0.48}}, "Si_O_Si_bridges": 43, "oxygens_on_one_Si": 11, "O_O_bonds": 0}, "structure_from_the_learned_potentials": {"cell_angstrom": [10.5, 10.5, 29.0], "elements": "O O O Si O Si O Si O O O Si Si O Si O Si O O Si O O O Si Si O O O Si Si O Si O Si O Si O Si O Si O O Si O Si O O O O Si O O O O O O O O O O Si O Si O Si O O O O O Si O Hf Hf O Hf O O O O O O Hf O Hf Hf O Hf O Hf O O O O O Hf Hf Hf O O Hf O Hf O O O O Hf Hf O O O Hf O O O Hf O O Hf O O O Hf O O O O O O Hf O Hf O O O Hf O O Hf O O Hf O O O O O O O Sr O Sr Sr Sr O O Nd Sr Sr Nd", "tags": "11101001101000111110100100000011100101010110010010110101001111001000111022211212212212111122111211121212112121212212112221222121211121221212122111111111111111111", "positions_angstrom": [[2.852, 5.697, 9.947], [4.406, 1.929, 13.782], [4.73, 0.327, 9.84], [3.048, 6.274, 8.426], [6.072, 6.246, 10.03], [3.704, 4.766, 5.961], [3.866, 1.414, 7.471], [4.03, 0.423, 13.333], [1.753, 8.227, 12.478], [5.513, 8.206, 5.346], [9.32, 5.368, 13.382], [8.765, 9.824, 6.279], [5.03, 0.634, 8.288], [2.208, 0.648, 5.522], [2.612, 9.196, 11.51], [5.344, 10.44, 12.415], [5.666, 7.394, 8.967], [7.337, 10.149, 11.104], [8.555, 1.558, 9.78], [8.962, 6.721, 6.47], [5.052, 3.965, 10.366], [8.94, 5.704, 7.75], [10.147, 10.12, 5.434], [1.615, 5.718, 16.328], [7.987, 1.631, 8.265], [7.657, 6.452, 5.499], [0.04, 3.918, 8.907], [5.44, 9.821, 7.396], [5.764, 9.775, 5.79], [8.961, 4.293, 8.546], [2.709, 0.158, 12.355], [5.463, 9.718, 10.833], [0.855, 1.351, 9.24], [3.611, 1.467, 5.871], [2.461, 5.691, 5.358], [6.472, 4.787, 10.53], [8.666, 0.412, 7.468], [9.984, 2.131, 12.518], [1.766, 6.825, 7.605], [0.807, 10.22, 9.109], [6.324, 6.992, 7.543], [7.865, 4.354, 9.775], [3.468, 4.339, 10.708], [6.371, 1.542, 8.338], [6.106, 6.777, 5.938], [9.554, 0.612, 11.975], [8.414, 3.063, 7.616], [5.112, 5.533, 5.535], [1.885, 9.512, 10.078], [1.471, 6.856, 5.996], [6.154, 8.707, 9.715], [9.829, 9.762, 9.716], [4.819, 0.511, 5.194], [3.289, 4.572, 12.29], [8.879, 8.308, 6.875], [6.855, 4.76, 12.124], [3.632, 4.993, 7.581], [3.628, 3.132, 5.548], [4.141, 8.707, 11.246], [0.229, 2.964, 11.351], [8.77, 0.156, 10.571], [2.033, 5.762, 17.985], [1.202, 9.896, 5.941], [1.726, 8.403, 5.461], [8.034, 4.425, 13.232], [1.096, 9.805, 7.545], [4.09, 7.516, 8.624], [7.354, 10.024, 5.462], [8.527, 2.837, 12.916], [2.462, 3.214, 10.057], [0.901, 2.851, 9.846], [10.402, 6.494, 5.728], [4.221, 9.393, 23.372], [9.478, 9.388, 23.384], [5.368, 0.64, 23.806], [3.251, 9.428, 19.526], [5.004, 3.335, 16.681], [0.442, 2.388, 21.987], [4.688, 6.03, 18.031], [5.693, 5.892, 21.987], [5.364, 4.143, 23.801], [1.868, 7.538, 20.023], [4.217, 5.89, 23.371], [8.224, 2.388, 21.801], [8.592, 9.874, 16.424], [1.559, 0.64, 22.269], [7.03, 4.192, 20.136], [0.512, 7.612, 18.458], [4.333, 4.021, 19.588], [8.491, 5.883, 19.718], [0.445, 9.39, 21.989], [8.219, 5.892, 21.8], [4.249, 0.8, 19.274], [9.926, 5.875, 18.208], [9.798, 2.514, 18.084], [1.554, 7.639, 22.265], [5.885, 4.281, 18.275], [3.113, 2.373, 19.74], [4.372, 7.716, 19.879], [2.928, 0.645, 23.744], [0.614, 0.754, 18.303], [0.121, 7.634, 23.799], [3.342, 5.957, 19.634], [5.364, 7.64, 23.802], [7.269, 5.819, 18.041], [1.824, 0.667, 20.141], [8.182, 0.64, 23.762], [5.892, 7.719, 18.226], [4.218, 2.39, 23.374], [7.182, 0.635, 20.229], [2.967, 5.886, 21.782], [9.639, 7.648, 20.032], [1.555, 4.138, 22.267], [2.973, 9.401, 21.784], [6.276, 7.681, 16.236], [5.699, 9.393, 21.992], [8.321, 2.338, 19.669], [7.233, 4.38, 14.655], [2.924, 4.141, 23.74], [9.476, 2.386, 23.384], [0.439, 5.887, 21.984], [10.32, 0.436, 16.422], [8.179, 7.641, 23.757], [6.809, 4.141, 22.283], [0.121, 4.137, 23.801], [9.601, 0.52, 19.568], [2.971, 2.388, 21.783], [9.552, 4.106, 19.979], [2.925, 7.642, 23.734], [1.862, 2.398, 18.152], [8.356, 9.372, 19.7], [7.076, 7.653, 20.013], [9.473, 5.886, 23.383], [4.391, 9.118, 17.786], [8.178, 4.139, 23.757], [8.228, 9.398, 21.801], [0.492, 4.108, 18.53], [0.125, 0.637, 23.804], [9.496, 8.804, 17.884], [6.813, 0.641, 22.286], [8.874, 8.984, 14.748], [5.698, 2.39, 21.993], [6.808, 7.641, 22.284], [7.118, 9.585, 18.03], [3.752, 10.04, 14.659], [7.014, 2.526, 18.164], [7.446, 0.882, 15.784], [2.805, 5.611, 15.225], [1.661, 9.437, 18.203], [1.818, 4.19, 20.121], [0.871, 9.981, 14.218], [0.935, 7.208, 16.247], [8.385, 6.528, 15.73], [1.268, 5.864, 12.807], [7.448, 0.266, 13.452], [0.244, 1.867, 13.878], [0.596, 4.448, 16.337], [4.697, 4.005, 14.487], [3.928, 7.934, 15.674], [9.317, 2.732, 15.716], [5.549, 0.871, 17.245]]}, "structure_after_r2SCAN": {"cell_angstrom": [10.5, 10.5, 29.0], "elements": "O O O Si O Si O Si O O O Si Si O Si O Si O O Si O O O Si Si O O O Si Si O Si O Si O Si O Si O Si O O Si O Si O O O O Si O O O O O O O O O O Si O Si O Si O O O O O Si O Hf Hf O Hf O O O O O O Hf O Hf Hf O Hf O Hf O O O O O Hf Hf Hf O O Hf O Hf O O O O Hf Hf O O O Hf O O O Hf O O Hf O O O Hf O O O O O O Hf O Hf O O O Hf O O Hf O O Hf O O O O O O O Sr O Sr Sr Sr O O Nd Sr Sr Nd", "tags": "11101001101000111110100100000011100101010110010010110101001111001000111022211212212212111122111211121212112121212212112221222121211121221212122111111111111111111", "positions_angstrom": [[2.841, 5.688, 9.937], [4.598, 1.999, 13.56], [4.748, 0.318, 9.833], [3.048, 6.274, 8.426], [6.056, 6.246, 10.033], [3.704, 4.766, 5.961], [3.866, 1.414, 7.471], [4.128, 0.501, 13.223], [1.842, 8.266, 12.425], [5.513, 8.206, 5.346], [9.329, 5.413, 13.204], [8.765, 9.824, 6.279], [5.03, 0.634, 8.288], [2.208, 0.648, 5.522], [2.692, 9.222, 11.445], [5.414, 10.364, 12.368], [5.666, 7.387, 8.962], [7.383, 10.149, 11.007], [8.59, 1.577, 9.758], [8.962, 6.721, 6.47], [5.057, 3.943, 10.252], [8.94, 5.704, 7.75], [10.147, 10.12, 5.434], [1.852, 5.874, 16.032], [7.987, 1.631, 8.265], [7.657, 6.452, 5.499], [0.04, 3.918, 8.907], [5.44, 9.821, 7.396], [5.764, 9.775, 5.79], [8.961, 4.293, 8.546], [2.818, 0.202, 12.243], [5.52, 9.7, 10.788], [0.864, 1.358, 9.2], [3.611, 1.467, 5.871], [2.461, 5.691, 5.358], [6.455, 4.77, 10.48], [8.666, 0.412, 7.468], [10.036, 2.149, 12.452], [1.766, 6.825, 7.605], [0.837, 10.231, 9.096], [6.324, 6.992, 7.543], [7.868, 4.364, 9.766], [3.491, 4.313, 10.648], [6.371, 1.542, 8.338], [6.106, 6.777, 5.938], [9.605, 0.637, 11.906], [8.414, 3.063, 7.616], [5.112, 5.533, 5.535], [1.941, 9.529, 10.027], [1.471, 6.856, 5.996], [6.206, 8.698, 9.666], [9.869, 9.749, 9.686], [4.819, 0.511, 5.194], [3.354, 4.552, 12.227], [8.879, 8.308, 6.875], [6.802, 4.717, 12.08], [3.632, 4.993, 7.581], [3.628, 3.132, 5.548], [4.197, 8.677, 11.175], [0.281, 2.991, 11.3], [8.819, 0.163, 10.52], [2.281, 5.93, 17.669], [1.202, 9.896, 5.941], [1.726, 8.403, 5.461], [8.057, 4.445, 13.125], [1.096, 9.805, 7.545], [4.09, 7.516, 8.624], [7.354, 10.024, 5.462], [8.577, 2.868, 12.827], [2.496, 3.196, 9.982], [0.929, 2.854, 9.803], [10.402, 6.494, 5.728], [4.507, 9.567, 23.051], [9.764, 9.562, 23.063], [5.654, 0.814, 23.485], [3.505, 9.594, 19.208], [5.158, 3.382, 16.487], [0.728, 2.562, 21.666], [4.942, 6.19, 17.712], [5.979, 6.066, 21.666], [5.65, 4.317, 23.48], [2.152, 7.713, 19.702], [4.503, 6.064, 23.05], [8.51, 2.562, 21.48], [8.76, 9.984, 16.191], [1.845, 0.814, 21.948], [7.303, 4.354, 19.804], [0.766, 7.781, 18.169], [4.612, 4.196, 19.301], [8.756, 6.053, 19.399], [0.731, 9.564, 21.668], [8.505, 6.066, 21.479], [4.515, 0.975, 18.984], [10.183, 6.048, 17.896], [10.076, 2.674, 17.827], [1.84, 7.813, 21.944], [6.138, 4.424, 17.972], [3.387, 2.555, 19.415], [4.649, 7.884, 19.568], [3.214, 0.819, 23.423], [0.877, 0.935, 18.016], [0.407, 7.808, 23.478], [3.612, 6.124, 19.321], [5.65, 7.814, 23.481], [7.516, 5.981, 17.726], [2.096, 0.843, 19.819], [8.468, 0.814, 23.441], [6.147, 7.887, 17.939], [4.504, 2.564, 23.053], [7.457, 0.816, 19.906], [3.253, 6.061, 21.461], [9.937, 7.809, 19.757], [1.841, 4.312, 21.946], [3.259, 9.575, 21.463], [6.532, 7.892, 15.948], [5.985, 9.567, 21.671], [8.59, 2.505, 19.36], [7.285, 4.441, 14.559], [3.21, 4.315, 23.419], [9.762, 2.56, 23.062], [0.725, 6.061, 21.662], [10.463, 0.553, 16.218], [8.465, 7.815, 23.436], [7.095, 4.315, 21.962], [0.407, 4.311, 23.48], [9.873, 0.659, 19.268], [3.257, 2.562, 21.462], [9.832, 4.292, 19.677], [3.211, 7.816, 23.413], [2.125, 2.576, 17.834], [8.622, 9.533, 19.408], [7.356, 7.81, 19.704], [9.759, 6.06, 23.062], [4.641, 9.295, 17.486], [8.464, 4.313, 23.436], [8.514, 9.572, 21.48], [0.757, 4.282, 18.231], [0.411, 0.811, 23.483], [9.685, 8.874, 17.591], [7.099, 0.815, 21.965], [9.058, 9.092, 14.52], [5.984, 2.564, 21.672], [7.094, 7.815, 21.963], [7.331, 9.762, 17.78], [3.811, 10.215, 14.591], [7.309, 2.697, 17.826], [7.609, 0.991, 15.554], [3.063, 5.716, 14.958], [1.896, 9.601, 17.884], [2.096, 4.372, 19.8], [1.042, 10.017, 14.156], [1.213, 7.376, 15.901], [8.596, 6.659, 15.457], [1.349, 5.907, 12.708], [7.513, 0.298, 13.323], [0.321, 1.911, 13.79], [0.811, 4.625, 16.018], [4.814, 4.063, 14.292], [4.164, 8.048, 15.41], [9.378, 2.849, 15.556], [5.772, 1.035, 16.997]]}, "notes_on_the_results": {"known_limit": "Where our DFT code holds a lanthanide's 4f shell in the core, it uses pslibrary's PAW files with an added f projector. That projector was set by agreement with VASP, so a repeat in VASP isn't wholly independent. "}, "run_times": ["melt and quench of 2 cells with the learned potential PET-MAD, 64 runs (161 atoms): 1,930 to 5,712 s each on 4 vCPUs (AMD EPYC, Intel Xeon).", "r²SCAN relaxation in our DFT code, 128 runs (161 atoms): 146 to 1,354 s each on 16 vCPUs (AMD EPYC, Intel Xeon).", "HSE06 single point in our DFT code, 4 runs (161 atoms): 535 to 1,103 s each on 16 vCPUs (AMD EPYC, Intel Xeon)."]}